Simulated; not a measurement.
{"formula": "SmCrS3", "space_group": "Pnma", "property": "altermagnetism and spin splitting", "method": {"name": "r²SCAN", "program": "our DFT code", "known_error": "Its classing of a given order agreed with a second analysis for all 137 antiferromagnets in our tests, so it is as sure as the calculated order and structure."}, "notes": ["In the calculated order, spins are opposed in all of the Cr–Cr pairs at 3.31 Å and in none at 3.75 Å. The real crystal's pattern can be another.", "The class leaves out the moments of the 4f electrons that are held in the core, and so holds only while those have no order of their own.", "The remaining notes are on the crystal's structure and ground state.", "The measured crystal that matches it was made under high pressure, and may be only metastable at normal pressure.", "Sm is calculated as trivalent, with its 4f electrons held in the core, so their moment and levels are left out. Its PAW file is pslibrary's, regenerated with an added f projector that was set by agreement with VASP.", "Sm's empty 4f level may really lie below the conduction band, and narrow the gap.", "r²SCAN can choose the wrong magnetic order, or give one to a crystal that really has none."], "caution": "The crystal's structure or ground state is in some doubt; see the notes after the results.", "structure": {"cell": {"a": 7.668, "b": 3.749, "c": 13.037}, "sites": [["Sm", "4c", 0.0908, 0.25, 0.1712], ["Cr", "4c", 0.345, 0.25, 0.949], ["S", "4c", 0.1943, 0.25, 0.7894], ["S", "4c", 0.3394, 0.25, 0.5058], ["S", "4c", 0.4833, 0.25, 0.1113]], "relaxed_in": "r²SCAN", "starting_structure": "a calculated one from the Materials Project"}, "values": {"is_altermagnet_without_4f_moments": false, "largest_spin_moment_within_a_sphere_without_4f_moments_μB": 2.7, "best_other_order_less_best_altermagnet_meV_per_magnetic_atom": -4.7}, "ground_state": {"method": "r²SCAN", "program": "our DFT code", "energy_above_hull_meV_per_atom": 0, "magnetic_order_without_4f_moments": "antiferromagnetic"}, "notes_on_the_results": {"notes": ["It isn't an altermagnet, since an inversion takes one spin's atoms to the other's, which makes the two spins' bands the same at every k-point. Of the orders that were searched, the best altermagnet lies 4.7 meV per Cr higher. That compares the best order of each sort on the structure and k-points of the search's rougher runs, and so leaves out what each gains by relaxing.", "The remaining notes are on the crystal's structure and ground state.", "Against the structure on which the magnetic orders were first compared, the lowest one's relaxation strains the crystal by up to 1.6% and shifts atoms by up to 0.07 Å.", "Without a U, the gap in r²SCAN of a compound with moments on an open d shell can be several times too narrow."]}}